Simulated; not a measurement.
{"formula": "RbKCdCl4", "space_group": "I4mm", "property": "spin–orbit splittings at the band edges", "method": {"name": "r²SCAN with spin–orbit coupling", "program": "dft", "known_error": "In our tests on 11 semiconductors with no atom heavier than tellurium, r²SCAN's split-off energies were typically 5% under the measured ones (in Carrier and Wei, arXiv:cond-mat/0403409), while its gaps are usually too narrow, and its spin splittings have had only one test against measurement (Sakano et al., arXiv:1205.3005)."}, "notes": ["The bands, and so the gap, were made self-consistent with spin–orbit coupling, with no atom moved.", "Coordinates of k are in the reciprocal axes of the conventional cell.", "The remaining notes are on the crystal's structure and ground state.", "The gap of a halide in r²SCAN+rVV10 is typically 25 to 35% too narrow, by our tests."], "values": {"r²SCAN_gap_without_the_coupling_eV": 3.92, "r²SCAN_gap_with_the_coupling_eV": 3.92, "valence_top_at": "near k = (0.5, 0.5, 0.33)", "conduction_bottom_at": "Γ", "valence_spin_splitting_meV": 0, "valence_spin_splitting_coefficient_α_eV_Å": "under 0.05", "conduction_spin_splitting_meV": 0, "conduction_spin_splitting_coefficient_α_eV_Å": "under 0.05"}, "structure": {"cell": {"a": 5.157, "c": 15.826}, "sites": [["Rb", "2a", 0, 0, 0], ["K", "2a", 0, 0, 0.2773], ["Cd", "2a", 0, 0, 0.6378], ["Cl", "2a", 0, 0, 0.4737], ["Cl", "2a", 0, 0, 0.8015], ["Cl", "4b", 0, 0.5, 0.1418]], "relaxed_in": "r²SCAN+rVV10", "starting_structure": "a calculated one from the Alexandria database"}, "ground_state": {"method": "r²SCAN+rVV10", "program": "dft", "energy_above_hull_meV_per_atom": 37, "magnetic_order": "none"}, "notes_on_the_results": {"notes": ["Without the coupling, neither edge is a threefold level that lies clear of the other bands, so no split-off energy is given.", "Spins at the valence edge: the band's two branches lie within 1 meV of each other. Near the zone-boundary point k = (0.5, 0.5, 0) they have no splitting that is linear in k, or one with a coefficient under 0.05 eV Å. The fit gives about 0.035, which is too small to be resolved here.", "Spins at the conduction edge: the band's two branches lie within 1 meV of each other. Near Γ they have no splitting that is linear in k, or one with a coefficient under 0.05 eV Å. The fit gives about 0.009, which is too small to be resolved here."]}, "run_times": {"this_property": ["r²SCAN single point, 2 runs (7 atoms): 14 s (75 k-points) and 21 s (200 k-points) on 4 vCPUs (Intel Xeon).", "r²SCAN single point with band energies, 5 runs (7 atoms, 75 k-points): from 12 s (bands at 4 k-points) to 20 s (bands at 50 k-points) on 4 vCPUs (Intel Xeon), summing to 75 s.", "r²SCAN+SOC single point with band energies (7 atoms, 75 k-points, with a search for the band edges over many further k-points): 26 s on 16 vCPUs (Intel Xeon).", "Together these used 14 vCPU-minutes."]}}